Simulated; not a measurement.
{"formula": "HfN", "space_group": "Fm-3m", "property": "sound speeds, the Debye temperature, and rough estimates of the thermal conductivity", "method": {"name": "Christoffel's equation for sound, starting from the crystal as relaxed in vdW-DF-cx", "program": "VASP 6.6.1", "run_in": "vdW-DF-cx", "by_quantity": ["Debye temperature, longitudinal speed of sound, transverse speed of sound: vdW-DF-cx, from the elastic constants"], "in_general": "The elastic constants, from strained cells in the ground state's own method, give the speeds and the Debye temperature. Cahill's model gives the conductivity of a glass, and Slack's formula a rough one for the crystal, with no scattering calculated and the anharmonicity guessed from Poisson's ratio. In our test on 51 measured crystals, with r²SCAN's elastic constants, Slack's was typically off by a factor of 2.6, either way. The ground state's own program gives the stresses. Our own scripts fit the elastic constants to them, and apply the published formulas."}, "values": {"longitudinal_sound_speed_of_a_polycrystal_in_km/s": 6.05, "shear_sound_speed_of_a_polycrystal_in_km/s": 3.43, "Debye_mean_of_the_sound_speeds_in_km/s": 3.75, "highest_sound_speed_in_any_direction_in_km/s": 6.8, "lowest_sound_speed_in_any_direction_in_km/s": 2.9, "acoustic_impedance_of_a_polycrystal_in_MRayl": 84.2, "Debye_temperature_from_the_elastic_constants_in_K": 495, "least_lattice_thermal_conductivity_at_300_K_by_Cahill's_model_in_W/(m_K)": 1.19, "lattice_thermal_conductivity_at_300_K_by_Slack's_formula_in_W/(m_K)": null}, "structure": {"cell": {"a": 4.511}, "sites": [["Hf", "4a", 0, 0, 0], ["N", "4b", 0.5, 0.5, 0.5]], "relaxed_in": "vdW-DF-cx", "starting_structure": "a measured one from the Crystallography Open Database"}, "notes_on_the_results": {"notes": ["Sound, from the elastic constants by VASP's vdW-DF-cx: in a polycrystal 6.05 km/s lengthwise and 3.43 in shear, from a bulk modulus of 291 GPa, a shear modulus of 164 GPa and a density of 13.93 g/cm³. Its acoustic impedance is 84.2 MRayl.", "The three waves' speeds in km/s are 6.80, 2.90 and 2.90 along a. Over all directions they range from 2.90 to 6.80.", "Debye temperature: 495 K, from a mean speed of 3.75 km/s, which is over the single crystal's directions and weights the slowest waves most.", "Cahill's model gives 1.19 W/(m K) at 300 K for the conductivity that its lattice would have as a glass, which is roughly the least that it could have.", "In vdW-DF-cx it is a metal, whose electrons carry and scatter heat, so Slack's estimate is left out."]}, "run_times": {"this_calculation": ["The learned potential PET-OMat, finite-difference Hessian to precondition DFT's relaxation, 2 runs (2 atoms): 1 s each on 4 vCPUs (AMD EPYC).", "VASP, vdW-DF-cx relaxation in a fixed cell for the elastic constants, 2 runs (2 atoms, 26×26×26 k-mesh, 1 step): 73 s to 1.7 min each on 16 vCPUs.", "Together these used 47 vCPU-minutes."]}}